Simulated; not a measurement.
{"film": "amorphous Ga₂O₃", "defect": "none", "method": "Plane-wave PAW DFT in VASP 6.6.1, with the potentials In_d, Ga_d_GW, Zn, O and H, at 450 eV, in a periodic amorphous cell of about 72 metal atoms, made self-consistent at the one k-point (¼, ¼, ¼). Each run begins with a rough one in PBEsol, which in a charged cell gives a BRMIX warning, as it starts from neutral atoms. Every run is a single point at a structure that r²SCAN relaxed in our DFT code, in a cell that a learned potential had quenched. r²SCAN and LAK are meta-GGAs, and HSE06 is a screened hybrid. A quadrupole coupling, as NMR sees it, is C_Q = eQV_zz/h, where V_zz is the largest principal value in size of the electric field gradient at the nucleus, with the atoms at rest and no spin. η is that tensor's asymmetry, from 0 to 1, and near 1 the sign of C_Q means little. Q is 2.85783 for ²H, −25.58 for ¹⁷O, 772 for ¹¹⁵In, 107 for ⁷¹Ga and 122 for ⁶⁷Zn, in mb (Pyykkö, Mol. Phys. 116, 1328, 2018), the last good to 8%. The cores are frozen, so their polarisation is left out. Semicore r²SCAN frees the s and p shells under the metals' d shells, with their _sv_GW potentials at 520 eV. In, Ga and Zn count as bonded to O within 2.65, 2.35 and 2.5 Å, and to H within 2.45, 2.2 and 2.25, and H to O within 1.3.", "film's_making": "The film is modelled by 8 cubic, periodic and stoichiometric cells of 180 atoms, with no surface and no hydrogen of their own. A learned potential cooled each from a melt, at 10 K/ps from 1,900 to 700 K, at no pressure. r²SCAN relaxed the cells to zero pressure, though a cube keeps a shear stress of about 1 GPa, and aged them: it put a vacancy (neutral, and +2) or a proton at each O, or a hydride beside each metal atom, relaxed, undid that and relaxed again, and kept any form that was over 0.04 eV lower with no O–O or metal–metal bond. A wider search can still find lower ones. A sputtered or ALD film isn't made so, and its structure may differ.", "known_errors": "Against PySCF's r²SCAN with all electrons in 11 small molecules, the gradients at In, Ga and Zn were on average 10 to 12% too small with the usual potentials, and 2 to 4% with semicore ones, which free the next s and p shells. With either they were about 4% too small at O, and 3% too large at H. In four cells of amorphous InGaZnO₄, semicore potentials raised In's by 10%, Ga's by 9% and Zn's by 4%. No value here is corrected for that. In five defects' cells with the usual potentials, a cutoff of 600 eV or four k-points moved an element's in r²SCAN by under 1% on average. No larger cell was tried, and no second code has repeated a film.", "lab_check": "Against seven measured couplings of Zn, Ga and O in crystalline oxides and hydroxides, r²SCAN's median miss was 20%, which misses our bar of 15%, LAK's 20% and HSE06's 18%. r²SCAN's were 20 to 26% too small at three Ga, 43% at the one Zn, and up to 17% too large at three O. With semicore potentials, which we tried afterwards, its median miss was 18%. We found none at In or H, or in a film.", "series": "Quadrupole couplings: perfect cells of amorphous Ga₂O₃", "cell": {"name": "cell 7", "atoms": "Ga72 O108", "side_Å": 12.8, "film's_density_g/cm³": 5.26}, "⁷¹Ga": {"columns": "the atom (and its neighbours), its shortest and longest bonds in Å, C_Q in MHz in r²SCAN, LAK, HSE06 and semicore r²SCAN, and η in r²SCAN", "rows": ["0 (4 O) 1.82 1.90 20.1 20.2 20.6 22.3 0.72", "1 (4 O) 1.84 1.91 18.1 18.2 19.1 19.6 0.78", "2 (4 O) 1.84 1.90 13.6 13.6 13.9 14.5 0.72", "3 (4 O) 1.81 1.88 -20.7 -20.8 -21.8 -22.7 0.60", "4 (4 O) 1.82 1.88 30.4 30.4 31.1 33.4 0.38", "5 (5 O) 1.90 2.10 18.9 19.0 19.4 20.6 0.70", "6 (4 O) 1.83 1.96 22.8 22.8 23.4 25.6 0.46", "7 (4 O) 1.81 1.85 -9.1 -9.1 -9.5 -9.9 0.49", "8 (5 O) 1.90 1.93 -15.6 -15.6 -16.1 -16.6 0.34", "9 (4 O) 1.83 1.86 14.8 14.8 15.4 15.8 0.78", "10 (4 O) 1.84 1.90 -14.7 -14.7 -15.2 -16.5 0.97", "11 (6 O) 1.84 2.18 -22.6 -22.9 -23.3 -23.8 0.51", "12 (4 O) 1.82 1.86 10.8 10.8 11.3 12.0 0.93", "13 (5 O) 1.89 1.99 19.9 20.0 20.5 21.4 0.30", "14 (5 O) 1.90 2.19 5.0 5.1 5.1 6.4 0.69", "15 (5 O) 1.82 2.21 15.8 15.8 16.1 17.0 0.92", "16 (5 O) 1.87 2.06 -19.9 -20.2 -20.6 -21.3 0.22", "17 (4 O) 1.84 1.92 -20.3 -20.4 -21.0 -22.5 0.48", "18 (5 O) 1.84 2.11 -28.7 -29.0 -29.7 -30.8 0.53", "19 (5 O) 1.90 2.00 17.9 17.9 18.3 19.5 0.45", "20 (6 O) 1.89 2.25 -17.2 -17.5 -17.8 -18.8 0.38", "21 (4 O) 1.84 1.89 19.7 19.7 20.1 22.2 0.83", "22 (6 O) 1.95 2.07 -6.2 -6.2 -6.5 -7.2 0.54", "23 (5 O) 1.87 1.97 12.8 12.9 13.1 13.7 0.95", "24 (6 O) 1.92 2.15 18.4 18.8 18.8 19.1 0.60", "25 (5 O) 1.87 2.03 -15.0 -15.1 -15.5 -15.9 0.31", "26 (5 O) 1.83 2.29 18.3 18.5 19.0 19.8 0.49", "27 (5 O) 1.89 2.07 -17.0 -17.3 -17.7 -18.2 0.59", "28 (4 O) 1.80 1.86 -17.6 -17.6 -18.3 -19.1 0.60", "29 (4 O) 1.80 1.89 -17.2 -17.2 -17.9 -18.8 0.44", "30 (4 O) 1.81 1.86 16.8 16.7 17.3 17.9 0.65", "31 (5 O) 1.86 2.13 11.7 12.1 12.3 12.2 0.60", "32 (4 O) 1.84 1.86 11.3 11.2 11.5 12.2 0.52", "33 (4 O) 1.78 1.93 24.8 24.9 25.8 27.0 0.88", "34 (4 O) 1.80 1.89 19.2 19.6 19.9 20.8 0.95", "35 (5 O) 1.90 2.02 13.3 13.5 13.5 15.0 0.30", "36 (4 O) 1.82 1.94 15.6 15.6 16.0 16.4 0.24", "37 (4 O) 1.81 1.87 9.6 9.7 9.9 10.4 0.69", "38 (5 O) 1.87 2.02 -11.3 -11.1 -11.6 -12.2 0.45", "39 (4 O) 1.82 1.87 -14.3 -14.4 -14.9 -15.7 0.48", "40 (4 O) 1.84 1.86 10.7 10.9 11.1 11.7 0.60", "41 (4 O) 1.79 1.92 -19.1 -19.1 -19.9 -20.9 0.61", "42 (5 O) 1.89 2.06 16.3 16.3 16.6 17.7 0.26", "43 (5 O) 1.85 2.10 -16.1 -16.1 -16.6 -17.3 0.49", "44 (4 O) 1.81 1.94 14.7 14.7 15.4 15.8 0.27", "45 (4 O) 1.82 1.96 26.0 26.2 26.8 -28.2 0.97", "46 (5 O) 1.86 2.04 -27.1 -27.3 -28.0 -29.4 0.40", "47 (4 O) 1.86 1.92 13.9 14.0 14.5 15.7 0.53", "48 (4 O) 1.84 1.89 -5.3 -5.3 -5.5 -5.9 0.54", "49 (5 O) 1.86 2.08 -20.2 -20.3 -21.0 -21.9 0.60", "50 (5 O) 1.79 2.13 -32.7 -33.0 -33.9 -35.7 0.47", "51 (5 O) 1.86 1.97 15.5 15.6 16.0 16.4 0.40", "52 (5 O) 1.88 1.97 13.3 13.4 13.8 14.5 0.10", "53 (4 O) 1.83 1.92 27.7 27.8 28.5 30.9 0.33", "54 (4 O) 1.80 1.83 13.5 13.4 13.8 14.8 0.64", "55 (4 O) 1.80 1.87 15.2 15.2 15.8 16.3 0.85", "56 (4 O) 1.84 1.87 -11.0 -11.1 -11.4 -13.0 0.53", "57 (4 O) 1.81 1.90 15.5 15.4 15.9 16.3 0.46", "58 (5 O) 1.86 2.05 -14.0 -14.3 -14.6 -14.8 0.77", "59 (5 O) 1.87 2.16 -20.1 -20.3 -20.9 -21.9 0.21", "60 (5 O) 1.85 2.10 -6.2 -6.3 -6.5 -6.3 0.60", "61 (6 O) 1.91 2.30 11.5 11.7 11.9 12.7 0.98", "62 (4 O) 1.77 1.95 23.4 23.7 -24.6 25.6 1.00", "63 (6 O) 1.92 2.12 -17.8 -17.9 -18.2 -18.6 0.52", "64 (4 O) 1.83 1.88 6.9 6.8 7.1 7.4 0.44", "65 (4 O) 1.81 1.89 20.3 20.4 21.3 22.1 0.80", "66 (5 O) 1.86 2.01 -6.6 -6.7 -7.0 -7.4 0.56", "67 (4 O) 1.79 1.87 -19.1 -19.2 -19.9 -20.9 0.36", "68 (4 O) 1.82 1.89 -11.0 -11.0 -11.6 -11.9 0.85", "69 (5 O) 1.87 2.03 19.6 19.8 20.2 21.6 0.41", "70 (5 O) 1.84 1.98 -16.8 -17.0 -17.2 -18.4 0.36", "71 (5 O) 1.82 2.18 -20.7 -20.9 -21.5 -22.5 0.62"], "mean_size_of_C_Q_MHz": {"all": {"r²SCAN": 16.6, "LAK": 16.7, "HSE06": 17.2, "semicore r²SCAN": 18.0}, "the 37 with 4 O": {"r²SCAN": 16.6, "LAK": 16.7, "HSE06": 17.2, "semicore r²SCAN": 18.2}, "the 29 with 5 O": {"r²SCAN": 16.8, "LAK": 16.9, "HSE06": 17.3, "semicore r²SCAN": 18.2}, "the 6 with 6 O": {"r²SCAN": 15.6, "LAK": 15.8, "HSE06": 16.1, "semicore r²SCAN": 16.7}}}, "¹⁷O": {"columns": "the atom (and its neighbours), its shortest and longest bonds in Å, C_Q in MHz in r²SCAN, LAK, HSE06 and semicore r²SCAN, and η in r²SCAN", "rows": ["72 (Ga3) 1.80 2.06 5.31 4.89 5.54 5.33 0.15", "73 (Ga3) 1.84 1.94 6.22 5.87 6.41 6.24 0.57", "74 (Ga3) 1.80 1.89 6.73 6.31 6.93 6.76 0.16", "75 (Ga2) 1.78 1.83 4.99 4.56 5.21 5.00 0.88", "76 (Ga3) 1.82 2.00 5.90 5.57 6.06 5.91 0.66", "77 (Ga3) 1.85 1.95 5.86 5.50 6.03 5.88 0.34", "78 (Ga3) 1.80 1.94 -5.11 -4.84 -5.25 -5.12 0.97", "79 (Ga3) 1.86 1.92 6.46 6.20 6.59 6.48 0.24", "80 (Ga3) 1.81 1.97 4.54 4.31 4.64 4.56 0.44", "81 (Ga3) 1.83 1.93 5.52 5.18 5.70 5.55 0.33", "82 (Ga3) 1.81 1.95 5.88 5.41 6.12 5.90 0.69", "83 (Ga3) 1.84 2.10 5.95 5.55 6.13 5.97 0.70", "84 (Ga4) 1.92 2.29 3.99 3.80 4.10 4.00 0.49", "85 (Ga3) 1.82 1.92 5.40 5.02 5.58 5.42 0.69", "86 (Ga3) 1.81 2.21 4.22 3.98 4.31 4.25 0.39", "87 (Ga3) 1.84 1.96 6.12 5.76 6.28 6.13 0.57", "88 (Ga3) 1.87 1.91 7.03 6.72 7.16 7.06 0.18", "89 (Ga3) 1.82 2.01 6.25 5.93 6.39 6.27 0.46", "90 (Ga3) 1.84 2.01 6.67 6.34 6.84 6.70 0.70", "91 (Ga3) 1.84 1.97 5.51 5.17 5.70 5.53 0.72", "92 (Ga3) 1.83 1.99 6.04 5.71 6.21 6.06 0.25", "93 (Ga3) 1.84 2.13 -5.12 -4.85 -5.31 -5.15 0.98", "94 (Ga3) 1.84 2.04 4.68 4.45 4.82 4.69 0.57", "95 (Ga3) 1.86 1.95 5.06 4.83 5.22 5.08 0.68", "96 (Ga3) 1.86 1.92 7.38 6.98 7.54 7.41 0.41", "97 (Ga3) 1.83 2.07 5.34 5.06 5.47 5.35 0.28", "98 (Ga3) 1.84 2.03 5.36 5.07 5.48 5.38 0.46", "99 (Ga3) 1.81 2.16 5.68 5.33 5.85 5.70 0.20", "100 (Ga3) 1.86 1.97 6.43 6.13 6.56 6.45 0.56", "101 (Ga3) 1.81 2.05 4.74 4.43 4.90 4.75 0.85", "102 (Ga3) 1.88 1.92 6.39 6.08 6.54 6.42 0.32", "103 (Ga3) 1.81 1.97 4.63 4.35 4.77 4.65 0.51", "104 (Ga3) 1.85 1.89 5.53 5.15 5.74 5.55 0.25", "105 (Ga3) 1.90 2.12 5.25 5.01 5.41 5.27 0.63", "106 (Ga3) 1.85 2.03 5.98 5.67 6.12 5.99 0.07", "107 (Ga3) 1.86 1.90 5.36 5.05 5.52 5.38 0.40", "108 (Ga3) 1.82 2.18 5.14 4.87 5.28 5.16 0.97", "109 (Ga3) 1.84 2.00 5.99 5.55 6.22 6.01 0.30", "110 (Ga3) 1.82 1.95 6.27 5.88 6.47 6.29 0.27", "111 (Ga3) 1.81 1.86 5.35 4.98 5.53 5.37 0.13", "112 (Ga3) 1.86 1.90 6.02 5.67 6.20 6.04 0.22", "113 (Ga3) 1.84 1.93 5.63 5.36 5.77 5.66 0.05", "114 (Ga3) 1.83 1.90 4.39 4.12 4.55 4.40 0.06", "115 (Ga3) 1.88 1.94 6.02 5.75 6.16 6.05 0.08", "116 (Ga3) 1.88 2.01 4.84 4.60 4.99 4.86 0.73", "117 (Ga3) 1.85 1.99 5.06 4.72 5.25 5.07 0.41", "118 (Ga4) 1.96 2.11 -1.24 -1.17 -1.27 -1.25 0.88", "119 (Ga3) 1.85 1.95 5.27 4.97 5.45 5.29 0.33", "120 (Ga3) 1.82 1.93 3.55 3.32 3.68 3.56 0.56", "121 (Ga4) 1.89 2.30 2.86 2.72 2.99 2.86 0.70", "122 (Ga3) 1.90 1.92 5.57 5.33 5.68 5.59 0.22", "123 (Ga3) 1.84 1.88 5.71 5.36 5.90 5.74 0.15", "124 (Ga3) 1.84 1.91 5.27 4.94 5.45 5.30 0.23", "125 (Ga3) 1.81 1.99 4.62 4.32 4.81 4.64 0.66", "126 (Ga3) 1.84 1.93 5.35 5.07 5.50 5.37 0.49", "127 (Ga3) 1.88 1.96 4.43 4.05 4.69 4.45 0.86", "128 (Ga3) 1.87 1.93 5.09 4.86 5.23 5.11 0.31", "129 (Ga3) 1.84 2.10 4.38 4.18 4.46 4.40 0.25", "130 (Ga3) 1.87 1.91 6.27 5.88 6.46 6.29 0.43", "131 (Ga3) 1.87 1.90 6.50 6.16 6.67 6.52 0.36", "132 (Ga3) 1.89 1.97 -5.92 -5.69 -6.06 -5.94 0.78", "133 (Ga3) 1.82 2.15 5.85 5.52 6.00 5.87 0.71", "134 (Ga3) 1.86 1.90 5.93 5.69 6.02 5.96 0.34", "135 (Ga3) 1.89 1.99 2.33 2.15 2.38 2.34 0.84", "136 (Ga3) 1.84 2.06 5.11 4.87 5.22 5.13 0.84", "137 (Ga3) 1.87 1.92 5.73 5.43 5.87 5.75 0.46", "138 (Ga3) 1.86 2.00 6.30 5.98 6.46 6.31 0.49", "139 (Ga3) 1.79 2.19 4.30 3.96 4.45 4.31 0.94", "140 (Ga3) 1.79 1.93 -4.60 -4.36 -4.74 -4.62 0.96", "141 (Ga3) 1.84 1.97 5.71 5.38 5.88 5.73 0.32", "142 (Ga3) 1.84 2.07 5.51 5.30 5.63 5.53 0.25", "143 (Ga3) 1.82 2.00 6.61 6.28 6.76 6.62 0.21", "144 (Ga3) 1.86 1.90 6.74 6.31 6.95 6.77 0.30", "145 (Ga4) 1.93 2.10 -1.80 -1.77 -1.87 -1.81 0.50", "146 (Ga3) 1.89 1.90 5.74 5.36 5.95 5.76 0.32", "147 (Ga3) 1.86 1.91 7.47 7.08 7.62 7.50 0.06", "148 (Ga3) 1.87 2.07 -4.71 -4.48 -4.81 -4.72 0.92", "149 (Ga3) 1.85 1.86 3.66 3.39 3.81 3.68 0.66", "150 (Ga3) 1.83 1.98 4.82 4.60 4.90 4.84 0.47", "151 (Ga3) 1.84 2.13 5.11 4.80 5.29 5.13 0.30", "152 (Ga3) 1.84 1.94 4.45 4.21 4.57 4.47 0.52", "153 (Ga3) 1.85 1.89 5.70 5.33 5.89 5.72 0.39", "154 (Ga3) 1.82 1.94 5.27 4.84 5.53 5.30 0.33", "155 (Ga4) 1.95 2.10 1.57 1.51 1.61 1.58 0.39", "156 (Ga3) 1.82 1.93 6.16 5.79 6.35 6.18 0.46", "157 (Ga3) 1.84 1.94 6.92 6.51 7.10 6.95 0.23", "158 (Ga3) 1.86 2.13 4.99 4.70 5.14 5.01 0.55", "159 (Ga3) 1.80 1.95 4.79 4.51 4.95 4.81 0.93", "160 (Ga3) 1.83 1.89 4.89 4.65 5.02 4.92 0.46", "161 (Ga3) 1.83 1.96 6.11 5.84 6.24 6.14 0.44", "162 (Ga2) 1.77 1.79 -6.46 -6.10 -6.69 -6.49 0.13", "163 (Ga3) 1.81 2.03 6.16 5.83 6.29 6.19 0.30", "164 (Ga3) 1.80 1.99 3.86 3.57 4.02 3.87 0.65", "165 (Ga3) 1.83 2.00 -4.12 -3.86 4.35 -4.14 1.00", "166 (Ga3) 1.82 1.89 5.46 5.10 5.68 5.49 0.25", "167 (Ga3) 1.91 2.03 3.20 3.06 3.25 3.21 0.47", "168 (Ga3) 1.88 1.94 6.81 6.48 6.96 6.84 0.14", "169 (Ga3) 1.83 2.00 5.02 4.64 5.20 5.03 0.38", "170 (Ga3) 1.85 1.95 5.45 5.17 5.57 5.47 0.41", "171 (Ga3) 1.84 2.04 6.83 6.44 7.01 6.86 0.28", "172 (Ga3) 1.86 1.96 5.07 4.79 5.23 5.08 0.35", "173 (Ga3) 1.86 1.94 5.12 4.77 5.31 5.14 0.48", "174 (Ga4) 1.91 2.11 2.15 2.03 2.24 2.15 0.45", "175 (Ga3) 1.87 1.95 5.43 5.18 5.54 5.45 0.44", "176 (Ga4) 1.86 2.25 -4.18 -4.01 -4.33 -4.20 0.55", "177 (Ga3) 1.83 1.91 5.02 4.68 5.21 5.04 0.43", "178 (Ga3) 1.85 1.95 5.51 5.06 5.75 5.53 0.38", "179 (Ga3) 1.86 1.89 5.30 5.00 5.47 5.31 0.63"], "mean_size_of_C_Q_MHz": {"all": {"r²SCAN": 5.27, "LAK": 4.97, "HSE06": 5.43, "semicore r²SCAN": 5.29}, "the 99 with 3 metals": {"r²SCAN": 5.46, "LAK": 5.14, "HSE06": 5.62, "semicore r²SCAN": 5.48}, "the 7 with 4 metals": {"r²SCAN": 2.54, "LAK": 2.43, "HSE06": 2.63, "semicore r²SCAN": 2.55}}}, "run_times": ["r²SCAN ground state, with core levels and field gradients, in VASP (180 atoms): 1,113 s on 16 vCPUs (AMD EPYC).", "LAK ground state, with core levels and field gradients, in VASP (180 atoms): 530 s on 16 vCPUs (AMD EPYC).", "HSE06 ground state, with core levels and field gradients, in VASP (180 atoms): 3,255 s on 16 vCPUs (AMD EPYC).", "semicore r²SCAN ground state, with core levels and field gradients, in VASP (180 atoms): 2,624 s on 16 vCPUs (AMD EPYC)."]}